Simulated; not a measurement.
{"formula": "CaInSe2", "space_group": "P4/mmm", "property": "optical response and colour of a metal", "method": {"name": "r²SCAN+rVV10", "program": "dft", "known_error": "In our tests on 21 metals, its reflectance near 633 nm missed the measured one by 4 percentage points in the median, but by 19 to 28 in copper, TiN and AuAl₂, and in an earlier test by 38 in VN."}, "notes": ["The spectrum is that of independent particles, without local fields or spin–orbit coupling. The free electrons' damping isn't calculated, but taken as 0.1 eV. The transitions between bands are smeared by 0.1 eV, and their lifetimes, which would smooth peaks and dips, are left out.", "A reflectance is a flat surface's at normal incidence, and the colour is that of its mirror reflection in daylight. They and ε are means over polarisations. The film is free-standing and has that mean ε, and the sunlight is AM1.5G. The sphere is far smaller than the wavelength, and a value for a range is a mean over photon energy. The dip is the lowest clear local minimum from 390 to 750 nm, and its place is only rough.", "The lowest plasmon is taken as the first energy at which ε₁ rises through zero with an ε₂ under 2, or under 5 if that zero is sharp. The strongest peak of energy loss can lie far higher."], "structure": {"cell": {"a": 4.137, "c": 5.942}, "sites": [["Ca", "1a", 0, 0, 0], ["In", "1d", 0.5, 0.5, 0.5], ["Se", "1b", 0, 0, 0.5], ["Se", "1c", 0.5, 0.5, 0]], "relaxed_in": "r²SCAN+rVV10", "starting_structure": "a calculated one from the Alexandria database"}, "values": {"unscreened_plasma_energy_of_free_electrons_eV": 4.4, "least_unscreened_plasma_energy_over_polarisations_eV": 3.74, "polarisation_of_plasmon_and_onset": "across c", "lowest_plasmon_eV": 1.63, "interband_onset_eV": 2.34, "width_of_clear_window_above_plasmon_eV": 0.71, "reflectance_percent": {"450 nm": 35, "550 nm": 22, "633 nm": 12, "650 nm": 11}, "permittivity_at_633_nm": {"ε1": 4.5, "ε2": 0.26}, "dip_in_reflectance": {"wavelength_nm": 720, "reflectance_percent": 5}, "interband_ε2": {"0.5 eV": 0.0, "0.75 eV": 0.0, "1 eV": 0.0, "1.25 eV": 0.0, "1.5 eV": 0.0, "2 eV": 0.0, "3 eV": 9.6, "5 eV": 6.7}, "colour_CIELAB": {"L*": 53, "a*": -5, "b*": -20, "C*": 21}, "sunlight_absorbed_by_an_opaque_piece_percent": 56, "daylight_through_a_10_nm_film_percent": 81, "width_of_hyperbolic_range_eV": 0.24, "absorption_of_a_small_sphere_in_water_um2_per_um3": {"400 to 700 nm": 5.4, "700 to 1350 nm": 25}, "mean_interband_ε2_from_800_to_2500_nm": 0.0}, "ground_state": {"method": "r²SCAN+rVV10", "program": "dft", "energy_above_hull_meV_per_atom": 67, "magnetic_order": "none"}, "notes_on_the_results": {"notes": ["The free electrons' plasma energy is 4.40 eV (4.7 across c and 3.7 along c). The plasmon is given for light polarised across c, where the crystal conducts best. With the transitions between bands, the lowest plasmon lies at 1.63 eV, where that polarisation's ε₁ rises through zero and ε₂, with the free electrons' part, is 0.51. By axis, the lowest plasmons are: 1.63 eV across c and 1.29 eV along c.", "Up to 8 eV, the mean ε₂ of the transitions between bands has local peaks of 9.8 at 3.0 eV and 8.5 at 5.8 eV. For light polarised across c, the ε₂ of the transitions between bands first reaches 1 at 2.34 eV. It stays under 1 from the plasmon up to 2.34 eV, which is a clear window of 0.71 eV.", "At 633 nm, depending on the polarisation, it reflects 9% across c and 19% along c, a contrast of 10 points.", "Between 0.5 and 5 eV, a small sphere of it in water absorbs with its most prominent peak at 1.39 eV, where its cross-section for each volume is 121 μm² per μm³ and ε is −3.5 + 0.82i for the polarisation that absorbs most. The sphere's plasmon needs ε₁ near −3.5 and a small ε₂.", "From 1.34 eV to 1.58 eV the crystal is hyperbolic: ε₁ is negative for one polarisation and positive for another, and in both larger in size than ε₂. The loss matters least at 1.43 eV, where ε is −2.8 + 0.75i across c and 1.8 + 0.48i along c. Its lower end is set by the positive ε₁, and just beyond it ε is 0.56 + 0.59i along c. Its upper end is set by the negative ε₁, and just beyond it ε is −0.46 + 0.55i across c."]}, "run_times": {"this_property": ["r²SCAN+rVV10 single point with independent-particle optics (4 atoms, 576 k-points, 62 bands, k·p interpolation between the k-points): 36 s on 4 vCPUs (AMD EPYC)."]}}